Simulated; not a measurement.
{"formula": "Ga7Te10", "space_group": "R32", "property": "effective masses", "method": {"name": "r²SCAN+rVV10 without spin–orbit coupling or phonons, as the bare bands' conductivity masses, averaged over each edge's carriers at 300 K", "program": "The DFT code and BoltzTraP2 26.3.1", "known_error": "In our tests against HSE06 with spin–orbit coupling, r²SCAN's mean masses were 8% off for the electrons of 12 semiconductors and 13% off for the holes of nine, which were mostly too light."}, "notes": ["A carrier's mass is the harmonic mean over directions.", "The distance to the next band is the least at one k-point, among the states within 0.1 eV of the edge.", "Spin–orbit coupling on its heavy atoms can change the masses markedly.", "Coordinates of k are in the reciprocal axes of the conventional cell.", "The remaining notes are on the crystal's structure and ground state.", "Without spin–orbit coupling, a narrow gap in r²SCAN+rVV10 of a compound of Sb, Te, Hg or Tl can be too wide as well as too narrow."], "structure": {"cell": {"a": 14.389, "c": 17.886}, "sites": [["Ga", "6c", 0, 0, 0.069], ["Ga", "18f", 0.0042, 0.4166, 0.7488], ["Ga", "18f", 0.0787, 0.1929, 0.2691], ["Te", "6c", 0, 0, 0.332], ["Te", "9d", 0.5872, 0, 0], ["Te", "9e", 0.1717, 0, 0.5], ["Te", "18f", 0.0316, 0.4665, 0.3954], ["Te", "18f", 0.0532, 0.8621, 0.1279]], "relaxed_in": "r²SCAN+rVV10", "starting_structure": "a measured one from the Crystallography Open Database"}, "values": {"electron_mass_mₑ": 1.1, "electron_masses_by_direction_mₑ": {"in the ab plane": 1.8, "along c": 0.58}, "electron_density_of_states_mass_mₑ": 3.0, "effective_density_of_conduction_states_at_300_K_per_cm3": 1.3e+20, "conduction_bottom_at": "zone-boundary point k = (0.5, 0, 0.5)", "distance_to_the_next_conduction_band_eV": 0.01, "hole_mass_mₑ": 2.5, "hole_masses_by_direction_mₑ": {"in the ab plane": 2.8, "along c": 2.0}, "hole_density_of_states_mass_mₑ": 5.0, "effective_density_of_valence_states_at_300_K_per_cm3": 2.8e+20, "valence_top_at": "near k = (0.33, 0, 0)", "distance_to_the_next_valence_band_eV": 0.1}, "ground_state": {"method": "r²SCAN+rVV10", "program": "dft", "energy_above_hull_meV_per_atom": 0, "magnetic_order": "none"}, "run_times": {"this_property": ["r²SCAN+rVV10 single point with band energies, 7 runs (34 atoms, 3×3×3 k-mesh): from 20 s (bands at 2 k-points) to 5.2 min (bands at 320 k-points) on 16 vCPUs (AMD EPYC), summing to 21 min.", "BoltzTraP2, band interpolation and Boltzmann transport (34 atoms, 7 bands, 568 irreducible k-points): 4 s on 4 vCPUs (AMD EPYC).", "Together these used 5.6 vCPU-hours."]}}